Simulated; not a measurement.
{"property": "capture of carriers at a defect's level", "host": "β-Ga₂O₃", "formula": "Ga2O3", "space_group": "C2/m", "defect": "Mg on a site of Ga next to Zn on a site of Ga", "symbol": "Mg_Ga–Zn_Ga", "level": "(-1/-2)", "lies_on": "site 1 of Ga's 2 kinds (4 O at a mean 1.84 Å in the crystal) and site 2 of Ga's 2 kinds (6 O at a mean 2.00 Å in the crystal)", "method": "Every value is calculated by DFT, and not measured, in our plane-wave PAW DFT code. Each is under its method's name: the screened hybrid HSE06; DD-r²SCAN, which is r²SCAN with a share of 1/ε∞ = 0.265 of unscreened exact exchange; the middle-range hybrid HISS; or plain r²SCAN, whose gap is too narrow. The cell has 170 sites, on r²SCAN's lattice, with one mean-value k-point and smooth cutoffs centred on 510 eV (HSE06 and HISS) and 540 eV (DD-r²SCAN and r²SCAN). Each charge's start came from a search of many sites, shapes and spins in r²SCAN and HSE06, on an earlier build. HSE06 relaxed those starts. To find two states that a downhill path joins, one charge's structure is then given the other charge and relaxed. Each method relaxed both states at those spins, and followed each along the line through the minima, with closed shells kept unpolarised. Lower electronic states were searched for at both minima's structures, and not at the other points. The points take a looser SCF tolerance than the default, which moved a test's energy by under 0.2 meV. Where the carrier leaves its orbital on the defect, the difference of the two curves is extended as a straight line. Levels have Kumagai and Oba's correction (Phys. Rev. B 89, 195205), and count from that method's own band edges. The ions beyond the cell are added, as a second vibration that a point charge displaces, to the relaxation energies, Huang–Rhys factors, light, barriers and cross-sections. Cross-sections follow Alkauskas, Yan and Van de Walle (Phys. Rev. B 90, 075202), on each method's anharmonic curves. All take HSE06's electron–phonon coupling with the bands within 26 meV of the edge, uncorrected for the cell's charge, and a point charge's Sommerfeld factor at HSE06's harmonic mean mass. That analysis is by our own code. There is no spin–orbit coupling, dispersion term, vibrational entropy or narrowing of the gap by vibrations.", "lab_check": {"result": "This kind missed most of the marks that were set before it was compared with measurements. Only its levels passed. The figures are HSE06's, mostly for Si, Ge and GaN, and no gate oxide or silicon nitride was checked.", "levels": "Passed in HSE06 and DD-r²SCAN, and missed in the other two. 55 of 57 were found, and missed by 0.13 eV on average (10% of the gap), and by up to 0.67. DD-r²SCAN's missed by 0.13, HISS's by 0.18 and r²SCAN's by 0.28. Differences within a host missed by 0.14 eV, which is 90% of their mean size, though those over 0.2 eV had the right sign in 93% of pairs. The only three in oxides (Ga₂O₃ and ZnO) were all about 0.4 eV too shallow (34 to 71% of their depth). HSE06's gaps of GaN and AlN are 8% too narrow, and the other hybrids' 5 to 16% too wide. Oxides' gaps may be further off.", "relaxation_energies": "Missed. 20 were too large by 0.17 eV on average (53% of the measured mean), as an offset and not a factor, and the other hybrids' were larger still. In GaN about 0.07 eV of that comes from how the measured ones are defined. Changes within a host were good to 28%, and those over 0.1 eV had the right sign in 96% of pairs. Ten phonon energies were 37% too low, largely as they leave out the ions beyond the cell.", "light": "Missed. All 16 energies were too low, by 0.45 eV on average (17%; DD-r²SCAN's missed by 12% and HISS's by 11%) and by up to 1.3 in ZnO, though changes over 0.2 eV within a host all had the right sign. Ten widths in GaN were within 11% on average, but their order was unreliable.", "cross_sections": "Missed badly. 30 of 44 got a value. The 16 that release under three times their relaxation energy were off by a median factor of 10, and by up to 10⁵. The other 14 were off by a median factor of about 6,000, and by up to 10¹⁰ or more, nearly all too low, as were all 7 at attractive centres.", "barriers": "Missed. The cross-sections' own had a value for only 11, which missed by 0.02 eV on average, or as much as their size. Of the 16 classical barriers on the curves, 8 were under 0.1 eV, and the rest were 0.12 to 2.3 eV. So a high barrier or a small cross-section here doesn't show that the real capture is slow."}, "known_error": "A random sample, of 69 levels of 25 defects, was repeated in HSE06 in a cell about twice as large, at one k-point. In gaps over 2 eV the levels moved by 0.3% of the gap on average, the relaxation energies by 1.5% of their mean and the barriers by 5% of theirs. In narrower gaps those were 1.3%, 7% and 27%, the last mostly in a few cases. Cross-sections typically moved under twofold, but at worst by over 10⁵ (in Ge). By the later, fuller set of those repeats, about one in nine distances between the minima, and one in seven Huang–Rhys factors, moved by 10% or more. Searching 26 crossings in all coordinates changed their barriers by about 20% of their mean, and lowered 5 by over 0.1 eV. In a small cell, VASP's HSE06 repeated 172 sums of the two relaxation energies to 0.3% of their mean in the wider gaps, and to 0.5% in the narrower. In one more it ended in another electronic state, and was 55% higher. A barrier that rests on an extended curve is rough. Searching 61 defects again, with three times the random moves, found a lower state at 7 of their 183 stable charges (4%).", "definitions": "Q is the mass-weighted distance along the straight line from the higher charge's minimum (x = 0) to the lower's (x = 1). A charge's relaxation energy is its energy at the other's structure above its own minimum. Its phonon energy is from the cell's curvature along Q about that minimum, and its Huang–Rhys factor counts the phonons in its relaxation. A barrier on the curves is the least classical energy at which the two states meet, with the carrier at its band's edge. Tunnelling or a crossing off the line can make a real activation energy far lower, and a repulsive centre's field adds to it. Marcus's is (released − λ)²/4λ, for the mean relaxation energy λ, where the two are within twofold. A capture is inverted if it releases more than the final charge's relaxation energy. Light's energies are vertical ones, between the level and that band's edge. They're given where they lie in the gap and both charges keep the carrier on the defect, and don't show that it glows. A width is at half height, for a Gaussian. It takes one vibration along the line for all those in the cell, and so is narrower than they would give wherever soft and stiff ones both take part. A cross-section is for direct capture by many phonons alone, into one final structure, and is the coefficient over √(3kT/m), with the density-of-states mass. It leaves out capture through excited or hydrogen-like states, other vibrations, Auger capture and light, so a real one can be far larger. The carrier is taken to be in its band, though many oxides trap holes by themselves. A host's atom between the sites, with an empty site beside it, has sometimes just swung aside by about 1 Å, with its bonds whole. A small v is a vacancy.", "notes_with_values_in_HSE06_unless_they_name_another_method": ["In this host HSE06 traps a hole with no defect, about 0.24 eV from its band's edge. So a defect binds one only by as much as its level is deeper than that.", "Some of these results are doubtful; see the notes after them."], "band_gap_eV": {"HSE06": 4.21, "DD-r²SCAN": 5.54, "HISS": 5.39, "r²SCAN": 3.02}, "level_above_valence_band_eV": {"HSE06": 1.69, "DD-r²SCAN": 2.49, "HISS": 2.3, "r²SCAN": 0.99}, "distance_between_the_minima_u½Å": {"HSE06": 2.21, "DD-r²SCAN": 2.34, "HISS": 2.39, "r²SCAN": 1.72}, "longest_move_of_an_atom_Å": {"HSE06": 0.21, "DD-r²SCAN": 0.19, "HISS": 0.18, "r²SCAN": 0.18}, "part_of_each_relaxation_energy_from_ions_beyond_the_cell_eV": 0.3, "states": [{"charge": -1, "net_spin_μB": 1, "structure_in_HSE06": "One Mg lies on a 6-fold site of Ga, with 6 O at 2.01 to 2.14 Å. One Zn lies on a 4-fold site of Ga, with 4 O at 1.89 to 1.99 Å. Those two atoms are 3.54 Å apart.", "relaxation_energy_eV": {"HSE06": 0.97, "DD-r²SCAN": 1.15, "HISS": 1.21, "r²SCAN": 0.59}, "phonon_energy_meV": {"HSE06": 36, "DD-r²SCAN": 36, "HISS": 36, "r²SCAN": 32}, "Huang_Rhys_factor": {"HSE06": 23.0, "DD-r²SCAN": 28.0, "HISS": 29.0, "r²SCAN": 13.0}}, {"charge": -2, "net_spin_μB": 0, "structure_in_HSE06": "One Mg lies on a 6-fold site of Ga, with 6 O at 1.94 to 2.17 Å. One Zn lies on a 4-fold site of Ga, with 4 O at 1.88 to 1.98 Å. Those two atoms are 3.33 Å apart.", "relaxation_energy_eV": {"HSE06": 1.22, "DD-r²SCAN": 1.32, "HISS": 1.37, "r²SCAN": 0.9}, "phonon_energy_meV": {"HSE06": 41, "DD-r²SCAN": 41, "HISS": 41, "r²SCAN": 41}, "Huang_Rhys_factor": {"HSE06": 26.0, "DD-r²SCAN": 28.0, "HISS": 30.0, "r²SCAN": 18.0}}], "electron_capture": {"reaction": "Mg_Ga–Zn_Ga(-1) + e⁻ → Mg_Ga–Zn_Ga(-2)", "centre": "repulsive", "energy_released_eV": {"HSE06": 2.52, "DD-r²SCAN": 3.05, "HISS": 3.09, "r²SCAN": 2.03}, "Marcus's_barrier_eV": {"HSE06": 0.46, "DD-r²SCAN": 0.67, "HISS": 0.63, "r²SCAN": 0.56}, "emitted_light_eV": {"HSE06": 1.3, "DD-r²SCAN": 1.74, "HISS": 1.73, "r²SCAN": 1.13}, "its_width_at_0_K_eV": {"HSE06": 0.59, "DD-r²SCAN": 0.6, "HISS": 0.61, "r²SCAN": 0.56}, "absorbed_light_that_frees_the_carrier_eV": {"HSE06": 3.49, "DD-r²SCAN": 4.21, "HISS": 4.31, "r²SCAN": 2.62}, "direct_multiphonon_cross_section_at_300_K_cm²": {"HSE06": 7.4e-22, "DD-r²SCAN": 4.4e-24, "HISS": 6.1e-24, "r²SCAN": 1.7e-21}, "its_range_among_the_hybrids_in_decades": 2.2, "in_HSE06": {"coupling_eV_per_u½Å": 0.0025, "coupling_taken_at": "Mg_Ga–Zn_Ga(-2)", "Sommerfeld_factor_at_300_K": 0.029, "coefficient_at_300_K_cm³_per_s": 1.7e-14, "cross_section_cm²": {"150 K": 4.7e-23, "450 K": 5.2e-21}, "its_activation_energy_near_300_K_eV": 0.12}}, "hole_capture": {"reaction": "Mg_Ga–Zn_Ga(-2) + h⁺ → Mg_Ga–Zn_Ga(-1)", "centre": "attractive", "energy_released_eV": {"HSE06": 1.69, "DD-r²SCAN": 2.49, "HISS": 2.3, "r²SCAN": 0.99}, "barrier_rests_on_an_extended_curve_in": "HSE06, DD-r²SCAN, HISS and r²SCAN", "Marcus's_barrier_eV": {"HSE06": 0.08, "DD-r²SCAN": 0.32, "HISS": 0.2, "r²SCAN": 0.02}, "emitted_light_eV": {"HSE06": 0.72, "DD-r²SCAN": 1.33, "HISS": 1.08, "r²SCAN": 0.41}, "its_width_at_0_K_eV": {"HSE06": 0.47, "DD-r²SCAN": 0.53, "HISS": 0.55}, "absorbed_light_that_frees_the_carrier_eV": {"HSE06": 2.91, "DD-r²SCAN": 3.8, "HISS": 3.66, "r²SCAN": 1.89}, "doubts_on_the_cross_section": "A value over 1.1e-14 cm² passes what s-wave scattering allows at 300 K, so it only shows that the capture is very fast.", "direct_multiphonon_cross_section_at_300_K_cm²": {"HSE06": 2.3e-14, "DD-r²SCAN": 5.3e-17, "HISS": 1.2e-15, "r²SCAN": 1.4e-13}, "its_range_among_the_hybrids_in_decades": 2.6, "in_HSE06": {"coupling_eV_per_u½Å": 0.031, "coupling_taken_at": "Mg_Ga–Zn_Ga(-1)", "Sommerfeld_factor_at_300_K": 56.0, "coefficient_at_300_K_cm³_per_s": 1.4e-07, "cross_section_cm²": {"150 K": 2.5e-14, "450 K": 2.9e-14}, "its_activation_energy_near_300_K_eV": 0.01}}, "agreement_between_methods": {"the_level_lies": {"in the gap's lower half": "HSE06, DD-r²SCAN, HISS and r²SCAN"}, "the_lower_barrier_on_the_curves_is": {"the hole's": "HSE06, HISS and r²SCAN", "neither, within 0.05 eV or both too high": "DD-r²SCAN"}, "the_electron's_capture_is": {"inverted": "HSE06, DD-r²SCAN, HISS and r²SCAN"}, "the_hole's_capture_is": {"inverted": "HSE06, DD-r²SCAN, HISS and r²SCAN"}, "range_of_λ_among_the_hybrids_as_percent_of_its_mean": 16}, "atoms_in_HSE06": {"orbital_that_takes_the_carrier": "By Löwdin's projections at x = 0.5 and one k-point, which can make like atoms differ, it has 70% on O4 (mostly p) and 10% on O10 (mostly p), and 1% on the half of the atoms that is furthest from the defect.", "columns": "atom | place at x = 0, in Å from the defect's middle | move to x = 1, in Å | moments at x = 0 and 1, in μB | Bader charges likewise", "nearest_atoms": ["Mg1 | -1.54 -0.80 -0.33 | 0.09 -0.01 0.03 | 0.01 0.00 | 1.75 1.75", "Zn1 | 1.54 0.80 0.33 | -0.10 -0.09 -0.02 | 0.02 0.00 | 1.35 1.33", "O1 | 1.95 0.72 2.18 | 0.02 0.01 0.00 | 0.01 0.00 | -1.33 -1.33", "O2 | 0.42 2.31 -0.01 | -0.01 0.00 0.00 | 0.00 0.00 | -1.33 -1.34", "O3 | 2.87 0.72 -1.07 | -0.01 0.01 0.00 | 0.00 0.00 | -1.33 -1.34", "O4 | 0.51 -0.86 -0.06 | -0.05 -0.01 0.08 | 0.76 0.00 | -0.85 -1.40", "O5 | -1.84 0.78 0.88 | -0.05 0.02 0.01 | 0.01 0.00 | -1.40 -1.40", "O6 | -1.82 -2.38 0.88 | -0.08 -0.03 0.01 | 0.01 0.00 | -1.40 -1.40", "O7 | -3.43 -0.80 -1.06 | 0.04 0.00 0.00 | 0.00 0.00 | -1.40 -1.40", "O8 | -1.32 0.78 -1.74 | 0.01 0.01 -0.01 | 0.00 0.00 | -1.39 -1.39", "O9 | -1.32 -2.39 -1.74 | 0.01 -0.01 -0.01 | 0.00 0.00 | -1.39 -1.39", "Ga1 | 1.53 -2.39 0.32 | -0.09 0.09 -0.01 | 0.01 0.00 | 1.97 1.96", "O10 | 1.00 -0.80 -2.54 | 0.05 0.01 -0.21 | 0.12 0.00 | -1.28 -1.34", "O11 | 2.82 -2.34 -0.99 | -0.01 -0.01 0.00 | 0.00 0.00 | -1.34 -1.35"]}, "curves_in_HSE06": {"columns": "x | Q in u½Å | the cell's energy in eV above its own minimum, of Mg_Ga–Zn_Ga(-1) | of Mg_Ga–Zn_Ga(-2). Brackets mark a point that the curve leaves out, as one charge's electrons are changing their state there or before it, and a dash one that wasn't obtained.", "points": ["-1.83 | -4.03 | 2.610 | (6.645)", "-1.35 | -2.98 | 1.406 | 4.838", "-0.89 | -1.97 | 0.605 | 3.214", "-0.44 | -0.97 | 0.145 | 1.888", "0.00 | 0.00 | 0.000 | 0.927", "0.25 | 0.55 | 0.045 | 0.527", "0.50 | 1.10 | 0.179 | 0.237", "0.75 | 1.66 | 0.394 | 0.060", "1.00 | 2.21 | 0.674 | 0.000", "1.38 | 3.06 | (1.152) | 0.146", "1.77 | 3.92 | – | 0.610", "2.16 | 4.78 | – | 1.412", "2.56 | 5.65 | – | 2.615"]}, "host_crystal": {"primitive_cell_Å": ["0.0000 3.0398 0.0000", "-1.3888 0.0000 5.6410", "6.1283 -1.5199 0.0022"], "supercell_matrix": [[-2, -2, -1], [-4, 1, 0], [1, -1, -2]], "nearest_image_Å": 12.6, "means_over_directions_in_r²SCAN": {"optical_permittivity": 3.78, "static_permittivity": 11.0, "mean_longitudinal_optical_phonon_meV": 80}, "masses_of_one_band_and_valley_in_HSE06": {"electron": {"density_of_states": 0.27, "harmonic_mean": 0.27}, "hole": {"density_of_states": 3.7, "harmonic_mean": 3.6}}}, "notes_on_the_results": {"notes_with_values_in_HSE06_unless_they_name_another_method": ["This Mg_Ga–Zn_Ga(-2) lies 0.09 eV above the lowest that was found at that charge, and so is metastable. The level between the two charges' lowest states is at 1.60 eV from the valence band's edge.", "In the search for starts this pair at -2 lay above its separated parts at every Fermi level, so there it isn't bound, and would last only while they can't move."]}, "run_times": ["HSE06 relaxation and search for lower electronic states in our DFT code, 4 runs (170 atoms): 26 to 54 s each on one H100.", "HSE06 in our DFT code: both charges' relaxations, the points of both curves, and the searches for lower electronic states (170 atoms): 185 s on one H100.", "HSE06 relaxation of the perfect supercell, and band edges in the primitive cell, in our DFT code (170 atoms): 19 s on one H200.", "HSE06 electron–phonon couplings with the band edges in our DFT code (170 atoms): 170 s on one H100.", "DD-r²SCAN in our DFT code: both charges' relaxations, the points of both curves, and the searches for lower electronic states (170 atoms): 271 s on one H100.", "DD-r²SCAN relaxation of the perfect supercell, and band edges in the primitive cell, in our DFT code (170 atoms): 17 s on one H200.", "HISS in our DFT code: both charges' relaxations, the points of both curves, and the searches for lower electronic states (170 atoms): 268 s on one H100.", "HISS relaxation of the perfect supercell, and band edges in the primitive cell, in our DFT code (170 atoms): 51 s on one H200.", "r²SCAN in our DFT code: both charges' relaxations, the points of both curves, and the searches for lower electronic states (170 atoms): 816 s on 32 vCPUs (Intel Xeon 6975P-C).", "r²SCAN relaxation of the perfect supercell, and band edges in the primitive cell, in our DFT code (170 atoms): 20 s on 32 vCPUs (AMD EPYC)."]}